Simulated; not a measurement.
{"formula": "Ti2Mo2Ru", "space_group": "I4/mmm", "property": "surface energy and work function", "of": {"face": "(1 1 0)", "termination": "Ti2Mo2Ru, with Ti2Mo2Ru at 2.20 Å beneath it as cut"}, "method": {"name": "r²SCAN on a slab", "program": "dft", "known_error": "In our r²SCAN tests, work functions were 0.2 eV too low on average and up to 0.7 (37 faces of 16 crystals), and five elements' mean surface energies within 21% of measurement; compounds' are untested."}, "notes": ["The surface stress is rough: in our test on one face of a metal, it went from 0.8 to 1.9 N/m with the mesh and the thickness.", "The slab is bare and stoichiometric. A learned potential (PET-OMat) chose its cut and starting positions, from which r²SCAN relaxed it. A reconstruction may have been missed, and no other thickness was tried."], "structure": {"cell": {"a": 3.107, "c": 15.708}, "sites": [["Ti", "4e", 0, 0, 0.4035], ["Mo", "4e", 0, 0, 0.203], ["Ru", "2a", 0, 0, 0]], "relaxed_in": "r²SCAN", "starting_structure": "a guess, made by putting other elements into another crystal's structure, and relaxing or resizing it with learned potentials", "slab": {"atoms": 30, "thickness_A": 13.2, "surface_cell": {"a": 4.39, "b": 8.16, "gamma": 105.6}}}, "values": {"surface_energy_J_per_m2": 2.72, "work_function_eV": 4.48, "tensile_surface_stress_averaged_over_directions_N_per_m": 2.5, "outer_atoms_move_out_from_slab_middle_A": {"Ru": -0.16, "Mo": -0.04, "Ti": -0.07}}, "ground_state": {"method": "r²SCAN", "program": "dft", "energy_above_hull_meV_per_atom": 0, "magnetic_order": "none"}, "notes_on_the_results": {"notes": ["The cut breaks 17.4 Mo–Mo (2.65 to 3.11 Å), 11.6 Ti–Mo (2.76 Å), 11.6 Ti–Ru (2.67 Å), 11.6 Ti–Ti (3.11 Å) and 5.8 Ru–Ru (3.11 Å) bonds per nm², for the two new faces together."]}, "run_times": {"this_property": ["The learned potential PET-OMat, first guess at the structure, which DFT may not use (5 atoms): 9 s on 4 vCPUs (AMD EPYC).", "The learned potential PET-OMat, screening and relaxations of candidate slabs, 3 runs (at most 112 atoms): from 25 s (1 face) to 68 s (14 faces) on 16 vCPUs, summing to 2.1 min.", "r²SCAN relaxation in a fixed cell, 5 runs (cell with vacuum): from 11 s (10 atoms, 144 k-points, 4 steps) to 2.5 min (25 atoms, 60 k-points, 6 steps) on 16 vCPUs, summing to 7.0 min.", "r²SCAN single point, 6 runs: from 30 s (10 atoms, 1,584 k-points) to 2.2 min (50 atoms, 72 k-points, cell with vacuum) on 16 vCPUs, summing to 6.4 min.", "r²SCAN single point, 4 runs: from 65 s (10 atoms, 324 k-points, cell with vacuum) to 1.9 min (5 atoms, 2,772 k-points) on 4 vCPUs (Intel Xeon), summing to 5.9 min.", "Together these used 4.5 vCPU-hours.", "These runs were for 5 cuts of its faces together."]}}